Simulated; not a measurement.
{"material": "amorphous Si₉₄Ca₆ oxide", "family": "silicate glasses and oxynitrides", "design": {"base": "Si", "second": "Ca", "second_percent": 6, "third": null, "third_percent": 0, "fourth": null, "fourth_percent": 0, "nitrogen": 0}, "nominal_atomic_percent": {"Ca": 2.04, "O": 65.99, "Si": 31.97}, "method": "One cell of this glass, which learned potentials quenched from the melt and DFT then relaxed. One cell's values scatter about the glass's. Springs kept the hot anions from pairing. So fast a quench leaves more disorder than a real glass has, and the composition may really crystallise or unmix. VASP then calculated the cells in r²SCAN+rVV10 at one k-point, without spin. A cell counts as relaxed if no force is over 0.15 eV/Å. A learned potential proposes how the ions follow a strain or a field, and directions in which it slides are pinned. That can leave one cell's modulus a fifth too high. The moduli are Voigt's averages, an upper bound. Neighbours are counted within 1.32 times the cation's usual distance to its three nearest anions, and their means are over the cations. The mean bond length averages each kind of bond's median. The formation energy is from the elements' crystals and molecules, whose runs had their own cutoff and k-meshes, with no correction. The electrons' responses are plain r²SCAN's. The spectrum is of independent electrons on a finer mesh, with the empty bands raised by HSE06's shift. Tauc's line is fitted where α is 30,000 to 200,000 per cm, and no gap is given where it ends well below the cells' lowest transitions. The index is at 633 nm, from ε∞ in a finite field, with that spectrum's dispersion.", "check_against_measurements": {"summary": "Against measurements on dense films and bulk glasses of oxides and oxynitrides, this method's mean error, and its root-mean-square error in a change, were: density 1% low and 5% (45 cases); Young's modulus 18% low and 21% (29 cases); index 1% high and 3% (34 cases); dielectric constant κ 3% low and 37% (76 cases); Tauc gap 13% low and 23% (31 cases, and 1 with no value). Over amorphous materials of all sorts, they were 1% high and 2% for 50 bond lengths, and 1% high and 13% for 53 coordination numbers. No formation energy or thermal conductivity was compared.", "properties": {"density": {"bar": "met", "least_change_taken_as_resolved": "12%"}, "Young's modulus": {"bar": "missed, with an error in a change of 21% (23% among films), against a bar of 11% and 64% for predicting no change", "least_change_taken_as_resolved": "26%"}, "refractive index": {"bar": "missed, with an error in a change of 4.1% among films, against a bar of 3.5% and 19% for predicting no change", "least_change_taken_as_resolved": "7%"}, "dielectric constant κ": {"bar": "missed, with an error in a change of 37% (45% among films), against a bar of 15% and 90% for predicting no change", "least_change_taken_as_resolved": "57%"}, "Tauc gap": {"bar": "missed, with an error in a change of 23%, against a bar of 9% and 39% for predicting no change", "least_change_taken_as_resolved": "26%"}, "mean bond length": {"bar": "missed, with an error in a change of 2.7% among films, against a bar of 2% and 22% for predicting no change", "least_change_taken_as_resolved": "4%"}, "mean coordination number": {"bar": "missed, with an error in a change of 13% (15% among films), against a bar of 10% and 69% for predicting no change", "least_change_taken_as_resolved": "17%"}}}, "atoms_in_the_cell": {"Ca": 2, "O": 66, "Si": 32}, "density_g_per_cm3": 2.288, "youngs_modulus_gpa": 72.595, "mean_coordination": 4.029, "mean_bond_length_angstrom": 1.669, "formation_energy_ev_per_atom": -3.0, "static_dielectric_constant": 4.477, "refractive_index": 1.48, "tauc_gap_ev": 7.611, "bulk_modulus_gpa": 42.774, "shear_modulus_gpa": 29.822, "electronic_dielectric_constant": 2.168, "hse06_gap_between_levels_at_gamma_ev": 6.367, "failures": [], "structure_from_the_learned_potential": {"cubic_cell_side_angstrom": 11.392, "positions_angstrom": {"Ca": [[7.733, 10.39, 7.119], [7.589, 7.134, 7.602]], "O": [[8.24, 8.398, 5.886], [4.964, 7.163, 0.652], [0.278, 8.753, 0.666], [9.368, 5.612, 1.765], [1.519, 4.011, 10.071], [0.546, 1.658, 10.277], [8.846, 6.951, 10.036], [1.803, 2.317, 8.075], [1.25, 9.3, 3.097], [6.774, 8.576, 10.787], [2.125, 5.281, 6.905], [2.595, 7.893, 1.435], [3.519, 5.575, 2.155], [3.274, 8.971, 7.88], [2.098, 10.92, 10.9], [0.963, 6.351, 9.126], [11.374, 2.164, 3.796], [6.904, 2.637, 9.51], [3.794, 10.112, 3.19], [0.268, 5.778, 0.206], [8.121, 6.647, 3.878], [9.341, 3.465, 6.236], [9.144, 9.116, 3.495], [4.052, 0.643, 9.634], [5.709, 7.904, 8.269], [2.427, 9.531, 5.411], [8.199, 1.072, 6.799], [7.413, 2.219, 4.566], [7.106, 5.159, 10.419], [4.703, 3.356, 2.777], [0.679, 1.018, 6.117], [8.798, 4.993, 8.378], [0.997, 11.225, 8.455], [5.794, 0.347, 3.14], [5.905, 9.403, 1.809], [7.021, 2.305, 2.011], [3.657, 4.779, 4.704], [0.288, 6.954, 2.525], [5.497, 3.633, 0.315], [1.187, 7.725, 6.943], [1.621, 6.414, 4.594], [4.299, 9.504, 10.15], [10.611, 11.128, 4.37], [2.838, 6.032, 11.007], [10.925, 5.539, 7.036], [7.415, 7.298, 1.497], [11.161, 4.771, 3.935], [6.901, 3.469, 6.846], [10.84, 3.334, 8.484], [5.233, 1.714, 7.539], [2.011, 3.605, 2.988], [4.361, 11.243, 0.827], [10.441, 7.226, 4.819], [11.101, 3.63, 1.602], [10.34, 10.728, 1.761], [1.817, 0.264, 3.939], [6.84, 4.889, 2.32], [3.613, 7.212, 5.945], [5.369, 10.507, 7.938], [10.896, 10.723, 10.541], [8.356, 0.24, 3.135], [8.378, 9.097, 8.759], [3.147, 0.343, 7.072], [5.161, 4.105, 8.916], [9.134, 9.138, 0.05], [9.613, 4.443, 10.867]], "Si": [[6.055, 2.955, 8.108], [6.225, 8.145, 0.842], [6.029, 3.569, 1.859], [0.823, 0.077, 10.05], [4.732, 9.072, 8.606], [8.962, 7.888, 4.557], [7.144, 1.276, 3.263], [1.1, 8.211, 1.925], [9.608, 10.632, 3.196], [3.718, 10.897, 10.766], [0.126, 6.35, 4.012], [8.64, 5.361, 9.973], [4.975, 10.658, 2.232], [0.807, 2.856, 9.229], [4.425, 0.45, 8.059], [0.388, 3.539, 3.079], [6.118, 3.892, 10.254], [1.649, 0.86, 7.379], [10.444, 4.881, 0.81], [8.0, 2.465, 6.093], [0.416, 0.806, 4.544], [3.488, 6.649, 0.958], [9.996, 4.268, 7.478], [3.456, 4.314, 3.15], [8.297, 8.508, 10.222], [10.509, 9.84, 0.427], [7.936, 6.076, 2.377], [2.811, 5.862, 5.542], [2.63, 8.396, 6.535], [1.401, 5.561, 10.461], [0.931, 6.229, 7.521], [2.363, 10.135, 3.913]]}}, "structure_relaxed_by_dft": {"cubic_cell_side_angstrom": 11.388, "positions_angstrom": {"Ca": [[7.759, 10.387, 7.115], [7.576, 7.12, 7.606]], "O": [[8.235, 8.387, 5.896], [4.965, 7.161, 0.66], [0.274, 8.75, 0.671], [9.365, 5.609, 1.761], [1.529, 4.024, 10.048], [0.568, 1.669, 10.268], [8.844, 6.941, 10.043], [1.817, 2.316, 8.06], [1.241, 9.283, 3.11], [6.775, 8.568, 10.785], [2.126, 5.295, 6.914], [2.588, 7.88, 1.443], [3.516, 5.558, 2.145], [3.272, 8.974, 7.884], [2.107, 10.926, 10.906], [0.946, 6.369, 9.123], [11.353, 2.159, 3.805], [6.909, 2.64, 9.496], [3.785, 10.104, 3.183], [0.274, 5.779, 0.205], [8.123, 6.632, 3.884], [9.335, 3.472, 6.225], [9.131, 9.104, 3.496], [4.06, 0.645, 9.618], [5.695, 7.877, 8.285], [2.428, 9.549, 5.416], [8.176, 1.086, 6.792], [7.401, 2.234, 4.555], [7.103, 5.152, 10.412], [4.704, 3.346, 2.781], [0.675, 1.001, 6.118], [8.798, 4.987, 8.375], [1.014, 11.222, 8.459], [5.783, 0.352, 3.139], [5.903, 9.404, 1.808], [7.021, 2.295, 1.996], [3.664, 4.788, 4.705], [0.278, 6.941, 2.526], [5.488, 3.628, 0.312], [1.18, 7.74, 6.937], [1.619, 6.409, 4.595], [4.301, 9.505, 10.156], [10.595, 11.114, 4.379], [2.844, 6.041, 10.993], [10.918, 5.546, 7.027], [7.418, 7.299, 1.506], [11.15, 4.763, 3.947], [6.893, 3.488, 6.832], [10.846, 3.335, 8.467], [5.25, 1.705, 7.523], [2.008, 3.596, 3.007], [4.368, 11.254, 0.826], [10.438, 7.225, 4.828], [11.105, 3.631, 1.605], [10.33, 10.722, 1.767], [1.802, 0.266, 3.923], [6.839, 4.88, 2.313], [3.606, 7.227, 5.937], [5.376, 10.489, 7.936], [10.901, 10.735, 10.551], [8.344, 0.234, 3.143], [8.365, 9.069, 8.744], [3.157, 0.341, 7.054], [5.149, 4.099, 8.907], [9.132, 9.141, 0.04], [9.617, 4.434, 10.862]], "Si": [[6.055, 2.956, 8.094], [6.226, 8.142, 0.847], [6.025, 3.56, 1.856], [0.834, 0.085, 10.054], [4.731, 9.062, 8.615], [8.956, 7.879, 4.563], [7.136, 1.277, 3.26], [1.093, 8.2, 1.931], [9.595, 10.622, 3.2], [3.725, 10.904, 10.763], [0.122, 6.343, 4.018], [8.638, 5.351, 9.971], [4.969, 10.657, 2.231], [0.821, 2.863, 9.213], [4.435, 0.444, 8.044], [0.385, 3.532, 3.088], [6.108, 3.888, 10.245], [1.659, 0.855, 7.371], [10.447, 4.88, 0.81], [7.99, 2.48, 6.08], [0.405, 0.8, 4.545], [3.489, 6.644, 0.958], [9.995, 4.271, 7.468], [3.456, 4.307, 3.154], [8.294, 8.498, 10.219], [10.506, 9.84, 0.428], [7.935, 6.069, 2.377], [2.813, 5.866, 5.544], [2.625, 8.409, 6.535], [1.405, 5.572, 10.45], [0.924, 6.243, 7.518], [2.355, 10.133, 3.909]]}}, "run_times": ["melt and quench on the learned potential PET-MAD-S 1.6 (with VASP's single points, to correct its pressure), 6 runs (100 atoms): 4,207 to 7,826 s each on 4 vCPUs (AMD EPYC).", "r²SCAN+rVV10 relaxation in VASP, 6 runs (100 atoms): 208 to 312 s each on 16 vCPUs (AMD EPYC, Intel Xeon).", "r²SCAN response to a field in VASP, 4 runs (100 atoms): 765 to 1,646 s each on 16 vCPUs (AMD EPYC, Intel Xeon).", "r²SCAN+rVV10 force constants in VASP, 4 runs (100 atoms): 457 to 824 s each on 16 vCPUs (AMD EPYC, Intel Xeon).", "r²SCAN+rVV10 elastic constants in VASP, 6 runs (100 atoms): 604 to 782 s each on 16 vCPUs (AMD EPYC, Intel Xeon).", "HSE06 levels in VASP, 4 runs (100 atoms): 126 to 223 s each on 16 vCPUs (AMD EPYC).", "r²SCAN optical spectrum in VASP, 4 runs (100 atoms): 366 to 853 s each on 16 vCPUs (AMD EPYC, Intel Xeon).", "r²SCAN response to a field in VASP (again, by damped steps, as the Born charges had missed their sum rule), 2 runs (100 atoms): 2,355 to 2,862 s each on 16 vCPUs (AMD EPYC)."]}